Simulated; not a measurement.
{"formula": "Mg5Au4In", "space_group": "P4/mmm", "property": "electric field gradients and quadrupole couplings", "method": {"name": "r²SCAN", "program": "dft", "known_error": "These runs use's own PAW data, which differ from the ground state's."}, "notes": ["The gradients are for atoms at rest. Vzz is the tensor's principal value of largest size. A coupling is the size of eQVzz/h, for the isotope's tabulated quadrupole moment Q (Stone, IAEA, INDC(NDS)-0833, 2021). A site's number counts its element's sites in the structure's order.", "Spin–orbit coupling is left out, which can move the gradients at and beside Au and In. In our tests it moved some heavy elements' by next to nothing, and Bi's in Bi₂Se₃ by over half."], "caution": "Some of these results are doubtful; see the notes after them.", "structure": {"cell": {"a": 3.276, "c": 17.295}, "sites": [["Mg", "1a", 0, 0, 0], ["Mg", "2g", 0, 0, 0.1882], ["Mg", "2g", 0, 0, 0.3747], ["Au", "2h", 0.5, 0.5, 0.0941], ["Au", "2h", 0.5, 0.5, 0.2834], ["In", "1d", 0.5, 0.5, 0.5]], "relaxed_in": "r²SCAN", "starting_structure": "a calculated one from the Alexandria database"}, "values": {"sites": {"Mg1": {"Vzz_1e21_V_per_m2": 0.06, "asymmetry": 0.0, "isotope": "25Mg", "quadrupole_coupling_size_MHz": 0.278, "highest_NQR_line_MHz": 0.083}, "Mg2": {"Vzz_1e21_V_per_m2": 0.09, "asymmetry": 0.0, "isotope": "25Mg", "quadrupole_coupling_size_MHz": 0.447, "highest_NQR_line_MHz": 0.134}, "Mg3": {"Vzz_1e21_V_per_m2": 0.36, "asymmetry": 0.0, "isotope": "25Mg", "quadrupole_coupling_size_MHz": 1.75, "highest_NQR_line_MHz": 0.525}, "Au1": {"Vzz_1e21_V_per_m2": -1.15, "asymmetry": 0.0, "Vzz_axis": "along c", "isotope": "197Au", "quadrupole_coupling_size_MHz": 15.2, "highest_NQR_line_MHz": 7.61}, "Au2": {"Vzz_1e21_V_per_m2": 3.06, "asymmetry": 0.0, "Vzz_axis": "along c", "isotope": "197Au", "quadrupole_coupling_size_MHz": 40.5, "highest_NQR_line_MHz": 20.3}, "In": {"Vzz_1e21_V_per_m2": -0.58, "asymmetry": 0.0, "isotope": "115In", "quadrupole_coupling_size_MHz": 10.9, "highest_NQR_line_MHz": 1.82}}}, "ground_state": {"method": "r²SCAN", "program": "dft", "energy_above_hull_meV_per_atom": 20, "magnetic_order": "none"}, "notes_on_the_results": {"notes": ["At Au1, a coarser mesh of k-points changes the gradient by 23%.", "At Au2, a coarser mesh of k-points changes the gradient by 7%.", "By Löwdin's projections in the DFT code, Au1's d orbitals hold 9.83 electrons, and dxy + dx²−y² − (dxz + dyz)/2 − dz² is 0.00, with z along the axis of Vzz; Au2's d orbitals hold 9.83 electrons, and dxy + dx²−y² − (dxz + dyz)/2 − dz² is 0.00, with z along the axis of Vzz. These counts move charge from anions to cations, so they compare only between sites with like neighbours, and to about 0.03 electron. A positive imbalance makes Vzz more positive, but uneven p orbitals, which aren't counted, often outweigh it.", "The gradient at Au1 and Au2 is less sure than the known error says. Those of linear gold(I) were 11 to 38% too small, and those of square-planar gold(III) up to 1.9 mm/s off, most of all where the measured one is near zero.", "At Mg1, Mg2, Mg3 and In, a coarser mesh of k-points may change the gradient by up to a quarter, or by 0.04 × 10²¹ V/m² where it is small."]}, "run_times": {"this_property": ["r²SCAN single point with electric field gradients (10 atoms, 2,166 k-points): 1.9 min on 4 vCPUs (Intel Xeon).", "r²SCAN single point with electric field gradients on a coarser k-mesh as a check (10 atoms, 1,024 k-points): 87 s on 4 vCPUs (Intel Xeon).", "r²SCAN single point (10 atoms, 484 k-points): 17 s on 4 vCPUs (AMD EPYC).", "Together these used 14 vCPU-minutes."]}}